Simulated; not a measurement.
{"material": "amorphous Sr₀.₇P₀.₃O₀.₈₈N₀.₃₈ on GaN", "family": "amorphous insulators on GaN and silicon carbide", "design": {"channel": "GaN", "host": "Sr", "guest": "P", "share": 0.3, "nitrogen": 0.3}, "what": "one cell of amorphous Sr₀.₇P₀.₃O₀.₈₈N₀.₃₈", "formula": "Sr33N18O41P14", "method": "Quenched from the melt with the learned potential PET-MAD, which also gave the vibrations, and relaxed with its cell in r²SCAN (our DFT code). The gap with vibrations is from one snapshot, so its difference from the gap at rest is noisy. A gap is at Γ. It passes over one filled level for every 20 anions, and up to as many empty ones that are spread over fewer than ten atoms. The optical permittivity is from r²SCAN in VASP.", "check_against_measurements": {"summary": "Barriers for holes were compared with 18 photoemission values from three groups, mostly of simple oxides on GaN. A change of insulator within one group's values was 0.63 eV off, against 1.03 eV for predicting no change, but among the metal oxides alone it was hardly better than predicting no change. Barriers for electrons failed the same check (1.6 eV off, no better than no change), and oxynitrides, the interface's own dipole and the other properties are unchecked.", "properties": {"barrier for holes": {"bar": "missed, with an error in a change of 0.63 eV, where 0.5 was allowed and predicting no change gives 1.03", "least_change_taken_as_resolved": "0.65 eV"}}, "failed": {"barrier for electrons": "an error in a change of 1.63 eV, against a bar of 0.50 and 1.60 for predicting no change"}}, "known_limit": "Against 12 measured cases on GaN and SiC, ten of this method's conduction edges were within about 0.8 eV, as often high as low. MgO's was about 3 eV too low, and that of an oxide of Al and Ti 1.5 eV too high. So a change in the barrier for electrons between insulators was no better than predicting none.", "caveats": ["By our own rule, a cell is partly crystallised if its cations' strongest Bragg peak is over half a perfect crystal's. Glassy ones have 0.15 to 0.4 of it, and some lie between.", "The hybrid's gaps of these glasses can miss those of real films by about 2 eV either way. Silica's is 9.9 eV against a measured 8.9 (Afanas'ev and Stesmans, 2000), and MgO's barriers on GaN are 2.3 eV for holes and 0.1 for electrons, against a measured 1.2 and 2.8 (Supardan and colleagues, 2019)."], "quench_ps": 13.8, "partly_crystallised": false, "density_g_cm3": 3.964, "optical_permittivity_zz": 3.25, "gap_ev": {"r2scan": 2.552, "hse06": 3.394, "dielectric_dependent_pbe0": 4.577, "dielectric_dependent_pbe0_with_vibrations": 4.421}, "cations": {"P": {"anions_around": 3.857, "median_bond_angstrom": 1.578}, "Sr": {"anions_around": 6.364, "median_bond_angstrom": 2.603}}, "largest_force_left_ev_angstrom": 0.034, "structure_from_learned_potential": {"lattice_angstrom": [[12.257, 0.0, 0.0], [0.0, 12.257, 0.0], [0.0, 0.0, 12.257]], "sites_fractional": [["O", 0.6113, 0.8297, 0.7351], ["O", 0.9646, 0.1436, 0.3402], ["O", 0.4814, 0.3093, 0.4683], ["Sr", 0.1828, 0.9639, 0.8269], ["N", 0.6657, 0.9604, 0.2798], ["O", 0.8426, 0.0873, 0.5715], ["Sr", 0.4299, 0.4135, 0.6322], ["Sr", 0.7754, 0.0879, 0.3941], ["Sr", 0.8236, 0.8201, 0.9889], ["O", 0.6107, 0.9702, 0.9918], ["Sr", 0.2603, 0.5438, 0.8664], ["O", 0.0425, 0.3154, 0.8569], ["N", 0.0971, 0.3914, 0.4897], ["Sr", 0.3307, 0.6112, 0.2305], ["Sr", 0.5602, 0.1219, 0.1806], ["O", 0.486, 0.7238, 0.3008], ["P", 0.6917, 0.0626, 0.9505], ["Sr", 0.5705, 0.4289, 0.3319], ["O", 0.0071, 0.4349, 0.0852], ["O", 0.679, 0.6921, 0.8772], ["P", 0.6361, 0.4392, 0.1035], ["P", 0.7625, 0.8839, 0.244], ["Sr", 0.2973, 0.2742, 0.3488], ["Sr", 0.0016, 0.468, 0.727], ["N", 0.5413, 0.3453, 0.1239], ["N", 0.0883, 0.0381, 0.1948], ["Sr", 0.9892, 0.3918, 0.3056], ["O", 0.3641, 0.4099, 0.0149], ["O", 0.6418, 0.0971, 0.8339], ["N", 0.3195, 0.684, 0.0361], ["P", 0.1611, 0.9189, 0.5687], ["O", 0.0949, 0.7456, 0.273], ["O", 0.2792, 0.8798, 0.5986], ["O", 0.8202, 0.8258, 0.3451], ["Sr", 0.1603, 0.292, 0.0604], ["N", 0.0348, 0.5745, 0.9197], ["P", 0.0363, 0.6322, 0.2596], ["N", 0.6931, 0.1642, 0.0271], ["O", 0.9692, 0.2116, 0.1456], ["P", 0.321, 0.7725, 0.938], ["N", 0.9875, 0.6427, 0.1274], ["O", 0.6534, 0.4386, 0.9729], ["O", 0.3741, 0.4214, 0.226], ["Sr", 0.5463, 0.2675, 0.9179], ["Sr", 0.5031, 0.6048, 0.9617], ["P", 0.0395, 0.1487, 0.2347], ["P", 0.4076, 0.3493, 0.1229], ["N", 0.2473, 0.745, 0.8334], ["O", 0.4538, 0.5542, 0.7753], ["N", 0.0449, 0.1296, 0.7482], ["Sr", 0.4215, 0.7317, 0.689], ["O", 0.5821, 0.3352, 0.7344], ["Sr", 0.5258, 0.8337, 0.1156], ["Sr", 0.0288, 0.7379, 0.7792], ["O", 0.7073, 0.6589, 0.6763], ["O", 0.8737, 0.1985, 0.8603], ["Sr", 0.4883, 0.9141, 0.3737], ["Sr", 0.4961, 0.9658, 0.8275], ["N", 0.3591, 0.2311, 0.1351], ["O", 0.0126, 0.8756, 0.9303], ["Sr", 0.9792, 0.0585, 0.0071], ["O", 0.5009, 0.7468, 0.5019], ["Sr", 0.1234, 0.7972, 0.069], ["P", 0.533, 0.1964, 0.4445], ["O", 0.8158, 0.8031, 0.7745], ["O", 0.4416, 0.1259, 0.3916], ["O", 0.4313, 0.9662, 0.1998], ["O", 0.7222, 0.791, 0.1613], ["Sr", 0.8922, 0.9842, 0.7284], ["O", 0.6259, 0.2175, 0.3621], ["P", 0.5229, 0.6603, 0.4104], ["Sr", 0.7203, 0.2029, 0.682], ["N", 0.1579, 0.007, 0.4771], ["Sr", 0.3443, 0.0813, 0.575], ["O", 0.1702, 0.1272, 0.9643], ["O", 0.8613, 0.9371, 0.1813], ["O", 0.446, 0.7888, 0.9027], ["Sr", 0.2228, 0.2207, 0.799], ["Sr", 0.8125, 0.6857, 0.5051], ["O", 0.4325, 0.5667, 0.4218], ["N", 0.6417, 0.609, 0.405], ["Sr", 0.2799, 0.0465, 0.1142], ["N", 0.9478, 0.5995, 0.3462], ["Sr", 0.6522, 0.5028, 0.7791], ["O", 0.288, 0.8902, 0.9848], ["O", 0.9698, 0.6239, 0.6223], ["O", 0.1261, 0.2423, 0.2614], ["O", 0.9202, 0.2953, 0.6903], ["O", 0.3456, 0.0729, 0.7649], ["Sr", 0.1052, 0.6011, 0.4975], ["P", 0.7021, 0.7488, 0.7646], ["Sr", 0.7625, 0.6179, 0.2393], ["P", 0.9737, 0.229, 0.7889], ["O", 0.583, 0.5535, 0.1331], ["P", 0.1869, 0.37, 0.579], ["N", 0.2081, 0.4554, 0.6753], ["Sr", 0.0096, 0.9194, 0.3359], ["O", 0.7999, 0.0012, 0.9236], ["N", 0.7422, 0.421, 0.1732], ["O", 0.1322, 0.5466, 0.2585], ["Sr", 0.8354, 0.3055, 0.032], ["P", 0.0106, 0.5503, 0.0395], ["O", 0.5728, 0.1362, 0.5461], ["Sr", 0.0262, 0.1663, 0.5423], ["N", 0.2595, 0.2639, 0.5768], ["N", 0.0653, 0.8795, 0.6408]]}, "structure_after_r2scan": {"lattice_angstrom": [[11.476, -0.177, -0.174], [-0.177, 12.924, 0.478], [-0.174, 0.478, 11.978]], "sites_fractional": [["O", 0.6752, 0.7804, 0.6875], ["O", 0.935, 0.0985, 0.3529], ["O", 0.4621, 0.2531, 0.4507], ["Sr", 0.181, 0.0103, 0.8374], ["N", 0.6439, 0.9443, 0.2609], ["O", 0.842, 0.0926, 0.5923], ["Sr", 0.3995, 0.4361, 0.6072], ["Sr", 0.7553, 0.0248, 0.4347], ["Sr", 0.8629, 0.8084, 0.0027], ["O", 0.568, 0.0067, 0.9984], ["Sr", 0.2661, 0.5484, 0.8519], ["O", 0.0088, 0.3233, 0.9066], ["N", 0.0485, 0.4051, 0.5107], ["Sr", 0.3403, 0.5722, 0.197], ["Sr", 0.5896, 0.1234, 0.1782], ["O", 0.4941, 0.6857, 0.2833], ["P", 0.6816, 0.0619, 0.9455], ["Sr", 0.5525, 0.3982, 0.3367], ["O", 0.0177, 0.4563, 0.0884], ["O", 0.7223, 0.6891, 0.8831], ["P", 0.6265, 0.4282, 0.105], ["P", 0.7571, 0.8819, 0.2413], ["Sr", 0.2788, 0.1788, 0.343], ["Sr", 0.9796, 0.5085, 0.7145], ["N", 0.5399, 0.3258, 0.1238], ["N", 0.1048, 0.0881, 0.211], ["Sr", 0.9599, 0.4098, 0.3121], ["O", 0.3422, 0.3654, 0.0037], ["O", 0.6398, 0.0902, 0.8187], ["N", 0.3411, 0.6852, 0.0112], ["P", 0.2062, 0.9751, 0.5795], ["O", 0.0777, 0.7562, 0.2653], ["O", 0.3192, 0.9838, 0.6548], ["O", 0.8169, 0.8439, 0.3599], ["Sr", 0.1374, 0.2824, 0.0832], ["N", 0.0463, 0.5879, 0.9031], ["P", 0.0264, 0.645, 0.2493], ["N", 0.718, 0.1608, 0.0075], ["O", 0.9405, 0.2225, 0.1728], ["P", 0.3486, 0.7686, 0.9033], ["N", 0.9964, 0.6554, 0.1067], ["O", 0.6502, 0.4382, 0.9735], ["O", 0.3498, 0.3821, 0.2146], ["Sr", 0.5205, 0.2447, 0.9118], ["Sr", 0.5407, 0.6128, 0.9459], ["P", 0.015, 0.1581, 0.2647], ["P", 0.3971, 0.3167, 0.1212], ["N", 0.2851, 0.7383, 0.7905], ["O", 0.4734, 0.5503, 0.7651], ["N", 0.0415, 0.2865, 0.7016], ["Sr", 0.4687, 0.7227, 0.6793], ["O", 0.5419, 0.3161, 0.7133], ["Sr", 0.5111, 0.8391, 0.1136], ["Sr", 0.0773, 0.7675, 0.7392], ["O", 0.7934, 0.6198, 0.7085], ["O", 0.9045, 0.1674, 0.8227], ["Sr", 0.4158, 0.8911, 0.3688], ["Sr", 0.4724, 0.9728, 0.816], ["N", 0.3623, 0.1988, 0.1433], ["O", 0.0398, 0.9094, 0.9513], ["Sr", 0.9492, 0.0683, 0.031], ["O", 0.4553, 0.7131, 0.4812], ["Sr", 0.1757, 0.8005, 0.082], ["P", 0.5409, 0.1602, 0.4336], ["O", 0.873, 0.7927, 0.7785], ["O", 0.4697, 0.0825, 0.3668], ["O", 0.3331, 0.8911, 0.1916], ["O", 0.7261, 0.7868, 0.1671], ["Sr", 0.8828, 0.9874, 0.7526], ["O", 0.6485, 0.2007, 0.3686], ["P", 0.5017, 0.6296, 0.4056], ["Sr", 0.7209, 0.208, 0.6747], ["N", 0.2222, 0.9818, 0.4513], ["Sr", 0.4008, 0.1743, 0.643], ["O", 0.1397, 0.1436, 0.9596], ["O", 0.863, 0.936, 0.1774], ["O", 0.4859, 0.7898, 0.8809], ["Sr", 0.2244, 0.2716, 0.8315], ["Sr", 0.8302, 0.6843, 0.4957], ["O", 0.4018, 0.5396, 0.4073], ["N", 0.6246, 0.5785, 0.435], ["Sr", 0.2731, 0.0463, 0.0832], ["N", 0.9253, 0.6045, 0.3273], ["Sr", 0.6592, 0.4663, 0.763], ["O", 0.3149, 0.8827, 0.937], ["O", 0.0186, 0.6649, 0.5931], ["O", 0.0792, 0.246, 0.3298], ["O", 0.8397, 0.3495, 0.7735], ["O", 0.3655, 0.1322, 0.8376], ["Sr", 0.1427, 0.5814, 0.4793], ["P", 0.7642, 0.7209, 0.7639], ["Sr", 0.7199, 0.6118, 0.2449], ["P", 0.9521, 0.2794, 0.7997], ["O", 0.5513, 0.5247, 0.1304], ["P", 0.1353, 0.3634, 0.6111], ["N", 0.1958, 0.457, 0.6832], ["Sr", 0.0352, 0.9238, 0.3287], ["O", 0.7744, 0.9774, 0.9352], ["N", 0.7386, 0.4231, 0.1836], ["O", 0.1348, 0.5722, 0.2639], ["Sr", 0.8323, 0.3262, 0.0279], ["P", 0.0208, 0.565, 0.0275], ["O", 0.5781, 0.1074, 0.5481], ["Sr", 0.025, 0.1697, 0.5349], ["N", 0.2345, 0.2785, 0.593], ["N", 0.0903, 0.9683, 0.6463]]}, "run_times": ["r²SCAN and HSE06 on the channel's crystal in our DFT code (4 atoms): 11 s on 16 vCPUs (Intel Xeon).", "melt, quench and vibrations of the glass with PET-MAD, 6 runs (106 atoms): 1,829 to 1,896 s each on 4 vCPUs (AMD EPYC).", "r²SCAN relaxation of the glass in our DFT code, 6 runs (106 atoms): 182 to 665 s each on 16 vCPUs (AMD EPYC, Intel Xeon).", "levels of the glass in our DFT code, once with HSE06 and twice with dielectric-dependent PBE0, 6 runs (106 atoms): 211 to 409 s each on 16 vCPUs (AMD EPYC, Intel Xeon).", "melt and quench of the insulator on the channel with PET-MAD, 10 runs (289 atoms): 695 to 4,413 s each on 16 vCPUs (AMD EPYC, Intel Xeon).", "r²SCAN relaxation of the stack in our DFT code, 10 runs (379 atoms): 596 to 2,783 s each on 16 vCPUs (AMD EPYC, Intel Xeon)."]}